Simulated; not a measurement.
{"formula": "Sr2ZnS3", "space_group": "Pnma", "property": "point defect", "of": {"defect": "Zn on S's site", "site": ["S", "4c", 0.0061, 0.25, 0.4006]}, "method": {"name": "r²SCAN supercell at one k-point, searched from several starting structures in PBEsol, corrected for its size, and set against HSE06's band edges", "program": "VASP 6.6.1, with our DFT code for the band edges and the permittivity, and pydefect 0.10.1 for the correction"}, "notes": ["The remaining notes are on the crystal's structure and ground state.", "The gap in r²SCAN is typically 20 to 30% too narrow, by our tests."], "caution": "Some of these results are doubtful; see the notes after them.", "values": {"host_band_gap_eV": 3.38, "stable_charges": [2, 1, 0, -1, -2], "transition_levels": [{"charges": "+2/+1", "above_valence_band_eV": 1.45, "below_conduction_band_eV": 1.93}, {"charges": "+1/0", "above_valence_band_eV": 1.98, "below_conduction_band_eV": 1.4}, {"charges": "0/-1", "above_valence_band_eV": 2.8, "below_conduction_band_eV": 0.58}, {"charges": "-1/-2", "above_valence_band_eV": 2.89, "below_conduction_band_eV": 0.49}], "formation_energy_with_fermi_level_at_valence_band_top_eV": {"+2": -0.91, "+1": 0.54, "0": 2.51, "-1": 5.32, "-2": 8.2, "-3": 11.65, "-4": 15.74}, "formation_energy_with_fermi_level_in_mid_gap_eV": 2.23, "growth_for_these_energies": {"favours_the_defect": "most", "chemical_potentials_from_elements_at_0_K_eV": {"Zn": 0.0, "S": -1.96}, "in_equilibrium_with": ["the phases into which the crystal would decompose, in its place", "elemental Zn", "solid ZnS from the Materials Project"]}, "opposite_growth": {"chemical_potentials_from_elements_at_0_K_eV": {"Zn": -1.96, "S": 0.0}, "in_equilibrium_with": ["the phases into which the crystal would decompose, in its place", "elemental S", "solid ZnS from the Materials Project"], "adds_to_formation_energy_eV": 3.93}, "unpaired_electrons": {"+2": 0, "+1": 1, "0": 0, "-1": 1, "-2": 0}, "capture_of_a_carrier": {"charge_before": 2, "captures": "electron", "zero_phonon_line_eV": 1.93, "relaxation_energy_eV": 0.7, "mean_phonon_energy_meV": 24, "huang_rhys_factor": 28.5, "classical_barrier_to_nonradiative_capture_eV": 0.55, "emission_peak_if_radiative_eV": 1.23, "emission_width_at_300_K_eV": 0.46}}, "structure": {"cell": {"a": 8.481, "b": 4.072, "c": 16.438}, "sites": [["Sr", "4c", 0.0804, 0.25, 0.2149], ["Sr", "4c", 0.2424, 0.25, 0.9579], ["Zn", "4c", 0.128, 0.25, 0.6338], ["S", "4c", 0.0061, 0.25, 0.4006], ["S", "4c", 0.1812, 0.25, 0.7737], ["S", "4c", 0.3737, 0.25, 0.5719]], "relaxed_in": "r²SCAN", "starting_structure": "a calculated one from the Materials Project"}, "ground_state": {"method": "r²SCAN", "program": "our DFT code", "energy_above_hull_meV_per_atom": 36, "magnetic_order": "none"}, "notes_on_the_results": {"notes": ["Charges from +2 to −4 were calculated, in a supercell of 96 atoms whose images lie 11.8 Å apart. There, at one mean-value k-point, away from Γ, VASP relaxed 25 defect structures with PBEsol, and then, with r²SCAN, the best at each charge that the defect held. A relaxation stops, often at its first step in the second functional, once it is predicted to gain under 4 meV more in the first or 8 meV in the second, and that gain is counted. One that runs out of steps may have up to 50 meV left. The size correction (after Kumagai and Oba) uses a static permittivity of 11.5 to 12.2 by axis. Of three sites it is on the one that is lowest at a charge of −4, by 1.42 and 2.01 eV in PBEsol. Its other charges were started only there, and on another site its levels may differ.", "Aligned by the mean electrostatic potential, HSE06's valence-band top lies 0.43 eV below r²SCAN's, and its conduction-band bottom 0.16 eV above r²SCAN's, whose gap is 2.79 eV with the supercell's settings. Unless it is said below, a deep level stays put while those edges move, so its depth changes by that edge's shift.", "At a charge of −2, it has 3 Zn at 2.37 to 2.49 Å and 4 Sr at 3.13 to 3.26 Å, where S had 2 Zn at 2.40 Å and 4 Sr at 3.09 to 3.23 Å, and one Zn atom has moved 1.3 Å towards the defect's site. At a charge of −1, with one unpaired electron and 36% of the atoms' spin on one Zn, it has 2 Zn at 2.38 Å and 4 Sr at 3.09 to 3.32 Å, where S had 2 Zn at 2.40 Å and 4 Sr at 3.09 to 3.23 Å. At a charge of 0, it has 2 Zn at 2.37 Å and 4 Sr at 3.23 to 3.36 Å, where S had 2 Zn at 2.40 Å and 4 Sr at 3.09 to 3.23 Å. At a charge of +1, with one unpaired electron and 57% of the atoms' spin on three Zn, it has 2 Zn at 2.48 Å and 4 Sr at 3.32 to 3.39 Å, where S had 2 Zn at 2.40 Å and 4 Sr at 3.09 to 3.23 Å. At a charge of +2, it has 2 Zn at 2.66 Å and 4 Sr at 3.26 to 3.54 Å, where S had 2 Zn at 2.40 Å and 4 Sr at 3.09 to 3.23 Å, and lies 0.4 Å off the site.", "These energies put the crystal 36 meV per atom above its competing phases of other formulas, so it is taken as level with them, which narrows the chemical potentials' range or fixes them.", "At a charge of +2 the defect can capture an electron from the conduction-band bottom, which frees 1.93 eV. The atoms then move, by 4.1 amu^½ Å in mass-weighted distance, and give 0.70 eV to phonons, so the emission peaks at 1.23 eV. Of that relaxation, 0.17 eV is the correction for the cell's size, mostly for the ions' polarisation beyond it. The motion and its forces are only those within the cell. By the forces that set off that motion, the phonons' mean energy is 24 meV, and so the Huang–Rhys factor is 29. That makes the band 0.31 eV wide at half its height in the cold, and 0.46 eV at 300 K. The two states' parabolas cross 0.55 eV up, which is the classical barrier to capture without light. Any error in HSE06's gap passes into these energies. Stiff modes rule the phonons' mean energy, so the Huang–Rhys factor is a lower bound. In our tests in GaN, this method's emission peaks were 0.15 to 0.9 eV too low.", "With the Fermi level less than 0.46 eV above the valence-band top its energy is below zero, so it would form until it had pushed the Fermi level back.", "The size correction reaches 1.8 eV, so the energy at a charge of −4 is less sure. The charge −1 is stable by only 0.04 eV, which is within this method's error, so it may not be stable at all. Only the nearest neighbours are listed, so longer bonds may be left out. HSE06 often makes so wide a gap too narrow, by a few tenths of an eV or, in the widest, by over 2 eV, so levels may lie further from one edge or both than is given, and one just inside the true gap may be missed. The edges' error also passes into the formation energies of charged states, and of those with a shallow or localised carrier."], "on_the_method": {"known_error": "This sort of defect wasn't checked systematically, but donors' levels deeper than 0.1 eV were 0.4 eV from measured ones on average, and anion vacancies' 0.6 eV; formation energies were 0.5 eV off for Schottky and Frenkel pairs, nearly all in halides, and a like calculation of neutral oxygen vacancies was 0.8 eV off."}}, "run_times": {"this_property": ["Our DFT code, r²SCAN single point (24 atoms, 16 k-points): 11 s on 4 vCPUs (AMD EPYC 9R45).", "Our DFT code, HSE06 single point (24 atoms, 24 k-points): 1.8 min on 32 vCPUs (AMD EPYC).", "Our DFT code, r²SCAN single point with band energies (24 atoms, 32 k-points, bands at 4 k-points): 33 s on 4 vCPUs (AMD EPYC).", "Our DFT code, r²SCAN DFPT Γ-point phonons, permittivity and Born charges with their ground state (24 atoms, 30 k-points, further k-points of its own for the field's response): 2.3 min on 16 vCPUs (AMD EPYC).", "pydefect, finite-size charge corrections, 29 runs: 2 to 4 s each on 4 vCPUs (Intel Xeon), summing to 66 s.", "Its runs, timed or not, include those on the perfect crystal, and any on an element, but not those behind its hull of competing phases."]}}